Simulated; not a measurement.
{"formula": "ThPSe", "space_group": "P4/nmm", "property": "relaxed structure and formation energy", "method": {"name": "r²SCAN", "program": "our DFT code", "known_error": "On compounds other than oxides and halides in our tests, it missed measured formation enthalpies by 0.06 eV per atom and volumes by 1.6% on average. Its competing phases and elements may have used any of our builds. Put on one zero, their energies agreed within 0.13 meV per atom in nine of ten, but about one magnetic run in fifty ended in another state."}, "notes": ["A learned potential took the relaxation's first steps, and DFT finished it. No distortion of lower symmetry was looked for, except any that an order of spins or orbitals brings, so the crystal may be unstable against one.", "The values with spin–orbit coupling rest on a further run, with no atom moved. All the others leave it out. In our tests on ThN and ThTe, the coupling raised the formation energy by 0.01 eV per atom in our DFT code, but by 0.06 and 0.03 in VASP.", "The hull is built from a list of measured and predicted phases of these elements, in the same method. Most of those were relaxed by a learned potential and then loosely by DFT, which in a few left the potential's cell as it was.", "In our tests the cohesive energies of Th to Cm missed by up to 1 eV per atom.", "The states at the Fermi level are averaged over about 0.1 eV.", "The formation energy is relative to fcc Th, black P (measured enthalpies usually start from red P or else from white P, which lies higher) and trigonal Se.", "A real form can lie above another if it is made at high pressure or temperature. DFT can also misrank two forms, as r²SCAN puts rutile above anatase, and hcp Co above bcc.", "Thorium has no stable isotope, so this crystal is radioactive."], "structure": {"origin_choice": 2, "cell": {"a": 4.094, "c": 8.398}, "sites": [["Th", "2c", 0.25, 0.25, 0.2504], ["P", "2a", 0.75, 0.25, 0], ["Se", "2c", 0.25, 0.25, 0.6311]], "relaxed_in": "r²SCAN", "before_relaxation": {"source": "a calculated one from the Materials Project", "space_group": "P4/nmm", "origin_choice": 2, "cell": {"a": 4.093, "c": 8.394}, "sites": [["Th", "2c", 0.25, 0.25, 0.2512], ["P", "2a", 0.75, 0.25, 0], ["Se", "2c", 0.25, 0.25, 0.631]]}}, "values": {"formation_energy_eV_per_atom": -1.635, "energy_above_hull_meV_per_atom": 53, "cohesive_energy_eV_per_atom": 5.59, "band_gap_eV": 0.0, "states_at_fermi_level_per_eV_per_atom": 0.2, "unenhanced_sommerfeld_coefficient_mJ_per_K2_per_mol_of_atoms": 0.47, "density_g_per_cm3": 8.07, "volume_Å3_per_atom": 23.46, "magnetic_order": "none", "formation_energy_with_spin_orbit_eV_per_atom": -1.631, "band_gap_with_spin_orbit_eV": 0.0, "states_at_fermi_level_with_spin_orbit_per_eV_per_atom": 0.19, "dimensions_of_bonding": 3, "is_polar": false, "nearest_neighbours_Å": {"P–P": 2.9, "Th–P": 2.93, "Th–Se": 3.06}, "neighbours": {"Th": "4 P at 2.93 Å and 5 Se (4 at 3.06 and 1 at 3.20 Å)", "P": "4 P at 2.90 Å and 4 Th at 2.93 Å", "Se": "5 Th (4 at 3.06 and 1 at 3.20 Å)"}, "lowest_mixture_of_other_formulas": [{"formula": "ThSe2", "space_group": "P4/n", "share_of_atoms": 0.5, "formation_energy_eV_per_atom": -2.032, "structure_is_by_analogy": true}, {"formula": "Th3P4", "space_group": "I-43d", "share_of_atoms": 0.389, "formation_energy_eV_per_atom": -1.63, "structure_is_from": "the Materials Project"}, {"formula": "P", "share_of_atoms": 0.111}], "energy_above_that_mixture_meV_per_atom": 15}, "notes_on_the_results": {"notes": ["Through its 4 P and 5 Se, Th shares faces with 4 Th, edges with 8 Th, and corners with 4 Th.", "The crystal lies 53 meV per atom above another structure of this formula, one from our own calculations in space group P2_1/c. That structure has a formation energy of −1.689 eV per atom and 24.1 Å³ per atom, and is listed with 12 atoms in its primitive cell. On its own mesh of k-points, that structure's gap is zero in r²SCAN.", "The ThSe₂ in the mixture lies 10 meV per atom below a measured form, which is in space group Pnma (COD 9009201).", "The relaxed crystal is itself among the listed phases, one from the Materials Project, and the Materials Project or the COD lists a sample in its space group.", "No lower state came from starting with parallel spins."]}, "run_times": {"relaxation_and_ground_state": ["Our DFT code, r²SCAN single point, 5 runs (6 atoms): from 8 s (216 k-points, light settings) to 14 s (576 k-points) on 4 vCPUs, summing to 60 s.", "Our DFT code, r²SCAN relaxation (6 atoms, 294 k-points, 5 steps): 15 s on 4 vCPUs (AMD EPYC).", "Our DFT code, r²SCAN relaxation (6 atoms, 576 k-points, 4 steps): 11 s on 16 vCPUs (AMD EPYC).", "Our DFT code, r²SCAN single point with band energies (6 atoms, 294 k-points, bands at 160 k-points): 19 s on 4 vCPUs (AMD EPYC).", "Our DFT code, r²SCAN single point with density of states (6 atoms, 128 k-points, 1,024-point k-mesh for the density of states): 16 s on 4 vCPUs (AMD EPYC).", "Our DFT code, r²SCAN+SOC single point with density of states (6 atoms, 128 k-points, 1,024-point k-mesh for the density of states): 14 s on 16 vCPUs (AMD EPYC).", "Together these used 14 vCPU-minutes."]}}